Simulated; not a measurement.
{"formula": "V2MoO8", "space_group": "C2/m", "property": "band gap under pressure", "method": {"name": "r²SCAN, from cells of slightly less and more volume with the shape and atoms relaxed, at 0 K", "program": "dft", "known_error": "In our tests of r²SCAN on nine mostly stiff crystals without moments, the gap's dE/d ln V was on average 1.0 eV from the measured one and its dE/dP 7 meV per GPa, though a soft crystal's error per GPa can be many times that."}, "notes": ["The remaining notes are on the crystal's structure and ground state.", "A real form can lie above another if it is made at high pressure or temperature. DFT can also misrank two forms, as r²SCAN puts rutile above anatase, and hcp Co above bcc."], "caution": "Some of these results are doubtful; see the notes after them.", "values": {"gap_slope_with_pressure_meV_per_GPa": -3.3, "gap_slope_with_log_volume_eV": 0.56, "least_direct_gap_slope_with_log_volume_eV": -2.01, "hydrostatic_bulk_modulus_GPa": 168}, "structure": {"cell": {"a": 19.188, "b": 3.71, "c": 3.857, "beta": 90.21}, "sites": [["V", "4i", 0.1896, 0, 0.091], ["Mo", "2a", 0, 0, 0], ["O", "2b", 0, 0.5, 0], ["O", "2c", 0, 0, 0.5], ["O", "4i", 0.0987, 0, 0.0045], ["O", "4i", 0.189, 0, 0.5026], ["O", "4i", 0.2913, 0, 0.9935]], "relaxed_in": "r²SCAN", "starting_structure": "a calculated one from the Materials Project"}, "ground_state": {"method": "r²SCAN", "program": "dft", "energy_above_hull_meV_per_atom": 72, "band_gap_eV": 0.11, "magnetic_order": "none"}, "notes_on_the_results": {"notes": ["With 1% less and more volume (steps of 0.01 in ln V), and the shape and atoms relaxed, the pressure changes by +1.72 and −1.63 GPa, which is a bulk modulus of 168 GPa. Each 1% of volume changes a by 0.29%, b by 0.25% and c by 0.46%, and the angles too.", "The r²SCAN gap changes by −6 meV when squeezed and by +5 meV when stretched, so dE/d ln V is 0.56 eV and dE/dP is −3.3 meV per GPa.", "The least direct gap changes by +20 meV when squeezed and by −20 meV when stretched, so its dE/d ln V is −2.01 eV and its dE/dP is 12.0 meV per GPa.", "A slope of under 1 eV in the volume is within the method's error, so even its sign is unsure.", "The remaining notes are on the crystal's structure and ground state.", "Another structure of this formula, one from the Materials Project in space group Cm, lies 48 meV per atom below the crystal.", "In r²SCAN, a gap as narrow as this crystal's is often half the real one, or less."]}, "run_times": {"this_property": ["r²SCAN relaxation in a fixed cell, 9 runs (11 atoms, 280 k-points): from 8 s (2 steps) to 33 s (5 steps) on 16 vCPUs, summing to 2.6 min.", "r²SCAN single point with band energies, 3 runs (11 atoms, 160 k-points, bands at 222 k-points): 5 to 18 s each on 16 vCPUs, summing to 31 s.", "Together these used 51 vCPU-minutes."]}}